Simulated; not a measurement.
{"formula": "Rb6Hg3F14", "space_group": "P3", "property": "orbital make-up of the electronic states", "method": {"name": "r²SCAN, with Löwdin's projections of the states", "program": "our DFT code", "known_error": "In our tests on 61 crystals, our DFT code and VASP agreed within 0.05 eV on a centre and 1 point on a share nine times in ten, but another choice of orbitals often changes a share by 10 to 60% of itself, and typically moves a centre by 0.1 eV, or by 0.3 for an early metal's d and 0.7 for a metal's p."}, "notes": ["Our DFT code projects the states on free atoms' orbitals, made orthogonal by Löwdin's method, and our own script averages over energy, so counts and shares are approximate.", "A shell's centre is the mean energy of the middle 80% of its filled states, over all its element's atoms, and its marks are the means around their 10% and 90% points. Its count includes its share of the bonds, so a formally empty shell has one too.", "What a shell has below the lowest energy that is counted, as in the 2s bands of N, O and F, is left out, so its count can be short.", "Energies are from the valence-band top, and states are counted down to −12 eV, or −17 for Rb 4p and Hg 5d. A shell may have gaps between its marks, so its centre is a mean and needn't be a level. Weight in a distant band can pull a mark far out, and the centre too.", "The shares of the highest filled and the lowest empty state are means over any states that are degenerate with them. Those within 0.3 eV can differ, since a flatter band nearby can outweigh that state.", "The rest of the states lies in shells that aren't named, such as most elements' outer s, or in no orbital, as between the atoms. Most metals' empty p shells aren't projected on, so their neighbours' counts and shares take in part of that weight.", "These states are calculated without spin–orbit coupling, which would split Hg 5d and Rb 4p.", "The remaining notes are on the crystal's structure and ground state.", "r²SCAN can choose the wrong magnetic order, or give one to a crystal that really has none."], "caution": "The crystal's structure or ground state is in some doubt; see the notes after the results.", "structure": {"cell": {"a": 9.715, "c": 6.243}, "sites": [["Rb", "3d", 0.0408, 0.4597, 0], ["Rb", "3d", 0.2705, 0.223, 0.4697], ["Hg", "1a", 0, 0, 0.0067], ["Hg", "1b", "1/3", "2/3", 0.5479], ["Hg", "1c", "2/3", "1/3", 0.6478], ["F", "1a", 0, 0, 0.6699], ["F", "1b", "1/3", "2/3", 0.2088], ["F", "3d", 0.0396, 0.2078, 0.1986], ["F", "3d", 0.1841, 0.7351, 0.7343], ["F", "3d", 0.4681, 0.2651, 0.8413], ["F", "3d", 0.5297, 0.1336, 0.4588]], "relaxed_in": "r²SCAN", "starting_structure": "a calculated one from the Alexandria database"}, "values": {"filled_shells": {"Rb 4p": {"electrons_per_atom": 6.0, "centre_eV": -7.37, "lower_mark_eV": -7.5, "upper_mark_eV": -7.1}, "Hg 5d": {"electrons_per_atom": 9.7, "centre_eV": -4.24, "lower_mark_eV": -6.6, "upper_mark_eV": -0.8}, "F 2p": {"electrons_per_atom": 5.7, "centre_eV": -1.62, "lower_mark_eV": -4.0, "upper_mark_eV": -0.3}}, "shares_within_0.3_eV_of_the_valence_band_top_percent": {"F 2p": 77, "Hg 5d": 21, "the rest": 2}, "shares_within_0.3_eV_of_the_conduction_band_bottom_percent": {"F 2p": 70, "Hg 5d": 28, "the rest": 2}, "shares_of_the_highest_filled_state_percent": {"F 2p": 77, "Hg 5d": 21, "the rest": 2}, "shares_of_the_lowest_empty_state_percent": {"F 2p": 70, "Hg 5d": 28, "the rest": 2}, "other_spins_edge_below_the_valence_band_top_eV": 0.01, "other_spins_edge_above_the_conduction_band_bottom_eV": 3.08, "top_and_bottom_have_opposite_spins": false}, "ground_state": {"method": "r²SCAN", "program": "our DFT code", "energy_above_hull_meV_per_atom": 62, "magnetic_order": "ferromagnetic", "kind_of_order_is_decided_in_this_method": false}, "notes_on_the_results": {"notes": ["The highest energy at which Rb 4p holds most of the states is −7.19 eV, and the next band begins 0.75 eV above that.", "The remaining notes are on the crystal's structure and ground state.", "The magnetic order is undecided, since the lowest states are too close to rank with confidence.", "At its size, the gap in r²SCAN is typically 20 to 40% too narrow, by our tests, and can be under half the real one."]}, "run_times": {"this_property": ["Our DFT code, r²SCAN single point with density of states (23 atoms, 80 k-points, 441-point k-mesh for the density of states, spin-polarised): 5.9 min on 16 vCPUs (Intel Xeon)."]}}